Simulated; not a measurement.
{"formula": "C8H24Ge4MnN2S10", "space_group": "I-4", "property": "Bader charges", "method": {"name": "r²SCAN+rVV10, with Bader's analysis of the density", "program": "our DFT code", "known_error": "In our tests on over 100 crystals, our DFT code's and VASP's mean charges of an element differed by 0.01 e in the median, and by about 0.3 e at most, in perchlorates, where our DFT code's match a calculation with all the electrons."}, "notes": ["Sites are numbered by element in the order of the structure's list, and are given only where an element's atoms differ by 0.05 e or more.", "A Bader charge is not an oxidation state: in a salt it's usually smaller, and in an alloy it also counts how the atoms share the space.", "Our own script averages the atoms' charges, and gives any maximum of the density on a bond between two like atoms of a non-metal or metalloid to those atoms.", "The remaining notes are on the crystal's structure and ground state.", "Without a U, the gap in r²SCAN+rVV10 of a compound with moments on an open d shell can be several times too narrow.", "r²SCAN+rVV10 can choose the wrong magnetic order, or give one to a crystal that really has none."], "structure": {"cell": {"a": 9.403, "c": 14.201}, "sites": [["N", "2a", 0, 0, 0], ["N", "2c", 0, 0.5, 0.25], ["H", "8g", 0.0386, 0.1485, 0.1053], ["H", "8g", 0.0812, 0.1392, 0.8967], ["H", "8g", 0.0577, 0.3578, 0.1444], ["H", "8g", 0.0561, 0.7148, 0.2342], ["H", "8g", 0.0974, 0.3723, 0.3532], ["H", "8g", 0.0834, 0.7934, 0.016], ["Mn", "2b", 0, 0, 0.5], ["Ge", "8g", 0.0734, 0.3233, 0.6606], ["C", "8g", 0.0345, 0.6237, 0.189], ["C", "8g", 0.0503, 0.8814, 0.0608], ["S", "4f", 0, 0.5, 0.5659], ["S", "8g", 0.1076, 0.7562, 0.7477], ["S", "8g", 0.1679, 0.1555, 0.5778]], "relaxed_in": "r²SCAN+rVV10", "starting_structure": "a calculated one from the Materials Project"}, "values": {"mean_charges_e": {"N": -1.08, "H": 0.08, "Mn": 1.24, "Ge": 1.42, "C": 0.23, "S": -0.85}, "charges_of_unlike_sites_e": {"S1": -0.79, "S2": -0.8, "S3": -0.94}, "mean_basin_volumes_Å3": {"N": 7.2, "H": 5.9, "Mn": 15.0, "Ge": 13.0, "C": 8.8, "S": 33.3}}, "ground_state": {"method": "r²SCAN+rVV10", "program": "our DFT code", "energy_above_hull_meV_per_atom": 52, "magnetic_order": "antiferromagnetic"}, "notes_on_the_results": {"notes": ["The remaining notes are on the crystal's structure and ground state.", "The spins lie 9.4 Å or more apart and hardly couple, so they would be paramagnetic at all but the lowest temperatures."]}, "run_times": {"this_property": ["Our DFT code, r²SCAN+rVV10 single point with Bader charges (98 atoms, 32 k-points, spin-polarised): 1.9 min on 16 vCPUs (AMD EPYC)."]}}